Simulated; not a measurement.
{"formula": "ThRu2Si2", "space_group": "I4/mmm", "property": "dilute substitutional solute", "of": {"solute": "B", "on_the_site_of": "Si"}, "method": {"name": "r²SCAN supercell, relaxed in a fixed cell and corrected for its strain", "program": "dft", "known_error": "In pure non-magnetic metals, plain r²SCAN missed 22 measured heats of solution by 0.13 eV on average and up to 0.5, 32 changes of volume by 0.6 Å³ and up to 3.8, with transition metals' the worst, and 18 bindings with a vacancy by 0.07 eV and up to 0.2, and all three heats at saturation were 0.3 to 0.7 eV too high; no compound was checked."}, "notes": ["One atom of B took the place of one of Si in a supercell of 50 atoms that repeats every 9.4 Å, and the atoms were relaxed in the fixed cell.", "The values leave out spin–orbit coupling."], "values": {"replaces": "Si", "heat_of_solution_from_its_element_eV": -0.45, "chemical_potential_of_the_replaced_atom_for_that_heat_from_its_element_eV": -1.94, "heat_of_solution_at_saturation_eV": 0.61, "change_of_volume_Å3_per_solute_atom": -5.0}, "structure": {"cell": {"a": 4.209, "c": 9.744}, "sites": [["Th", "2a", 0, 0, 0], ["Ru", "4d", 0, 0.5, 0.25], ["Si", "4e", 0, 0, 0.3664]], "relaxed_in": "r²SCAN", "starting_structure": "a calculated one from the Materials Project"}, "ground_state": {"method": "r²SCAN", "program": "dft", "energy_above_hull_meV_per_atom": 0, "magnetic_order": "none"}, "notes_on_the_results": {"notes": ["Its heat of solution on Si is −0.45 eV, counted from α-rhombohedral B (space group R-3m), so dissolving it gives off heat. That is for the growth of the host that favours the solute most, with a chemical potential, counted from the element at 0 K, of −1.94 eV for Si, in equilibrium with elemental Ru and solid ThRu from the Materials Project. At saturation the heat on Si is 0.61 eV, with chemical potentials, counted from the elements at 0 K, of −0.60 eV for B and −1.47 eV for Si, in equilibrium with solid ThRu₂B₂ from the Materials Project. The higher the heat at saturation, the less dissolves there. The other elements' sites weren't calculated, and may be cheaper.", "Relaxing moves the nearest atoms: 4 Ru by 0.06 Å inwards; 1 Si by 0.05 Å outwards. The B ends 0.37 Å off the site, and as nearest neighbours has 4 Ru at 2.18 Å and 1 Si at 3.02 Å. By the cell's stress and the host's bulk modulus, each atom of B would shrink the crystal by 5.0 Å³, or 29% of a mean atom's volume. For the fixed cell's strain, 0.01 eV has been taken off its energy there. This state has no moments, and no run started with one on the solute.", "No site between the atoms was calculated, and B usually prefers one in a metal. The cell was relaxed again after the B had been pushed 0.3 Å off its place, so that no symmetry could hold it. That gained no more than 0.02 eV. A lower form may still have been missed. Zero-point motion and the entropy of vibrations are left out."]}, "run_times": {"this_property": ["Choice of a supercell: 2 s on 16 vCPUs (Intel Xeon).", "r²SCAN single point, 3 runs (5 atoms, 1,800 k-points): 80 to 92 s each on 4 vCPUs (Intel Xeon), summing to 4.3 min.", "r²SCAN single point, 2 runs (50 atoms): 53 s (18 k-points, spin-polarised) and 2.6 min (180 k-points) on 16 vCPUs (AMD EPYC).", "r²SCAN relaxation in a fixed cell, 3 runs (50 atoms, 18 k-points): from 30 s (4 steps) to 36 s (6 steps) on 16 vCPUs (AMD EPYC), summing to 99 s.", "Together these used 1.7 vCPU-hours.", "Its runs, timed or not, include those on the perfect crystal, but not any shared ones behind its elements' energies and its competing phases."]}}